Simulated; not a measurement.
{"formula": "Ba3Pd4Bi4", "space_group": "Pmmm", "property": "relaxed structure and formation energy", "method": {"name": "r²SCAN+rVV10", "program": "dft"}, "notes": ["A learned potential took the relaxation's first steps, and DFT finished it. No distortion of lower symmetry was looked for, except any that an order of spins or orbitals brings, so the crystal may be unstable against one.", "The values with spin–orbit coupling rest on a further run, with no atom moved. All the others leave it out. In our tests on four compounds of Pb, formation energies lay 0.12 eV per atom below measured enthalpies on average without the coupling, and 0.03 below with it.", "The hull is built from a list of measured and predicted phases of these elements, in the same method. Most of those were relaxed by a learned potential and then loosely by DFT, which in a few left the potential's cell as it was.", "In our tests the cohesive energies of 22 transition metals missed by 0.4 eV per atom on average, and a compound carries its elements' errors in proportion.", "Without spin–orbit coupling, which lowers free atoms of Tl, Pb, Bi and Po, the cohesive energy is too high.", "The states at the Fermi level are averaged over about 0.1 eV.", "A label such as Ba1 counts that element's sites, in the structure's order.", "The formation energy is relative to bcc Ba, fcc Pd (ferromagnetic in r²SCAN+rVV10, unlike the real metal; the moments lower that metal by about 10 meV per Pd atom) and rhombohedral Bi."], "structure": {"cell": {"a": 4.725, "b": 4.845, "c": 13.869}, "sites": [["Ba", "1a", 0, 0, 0], ["Ba", "2r", 0, 0.5, 0.3079], ["Pd", "1c", 0, 0, 0.5], ["Pd", "1h", 0.5, 0.5, 0.5], ["Pd", "2s", 0.5, 0, 0.1908], ["Bi", "2s", 0.5, 0, 0.3875], ["Bi", "2t", 0.5, 0.5, 0.1106]], "relaxed_in": "r²SCAN+rVV10", "before_relaxation": {"source": "a calculated one from the Open Quantum Materials Database", "space_group": "Pmmm", "cell": {"a": 4.752, "b": 4.873, "c": 14.058}, "sites": [["Ba", "1a", 0, 0, 0], ["Ba", "2r", 0, 0.5, 0.3059], ["Pd", "1c", 0, 0, 0.5], ["Pd", "1h", 0.5, 0.5, 0.5], ["Pd", "2s", 0.5, 0, 0.1915], ["Bi", "2s", 0.5, 0, 0.3874], ["Bi", "2t", 0.5, 0.5, 0.1096]]}}, "values": {"formation_energy_eV_per_atom": -0.75, "energy_above_hull_meV_per_atom": 32, "cohesive_energy_eV_per_atom": 3.9, "band_gap_eV": 0.0, "states_at_fermi_level_per_eV_per_atom": 0.29, "unenhanced_sommerfeld_coefficient_mJ_per_K2_per_mol_of_atoms": 0.68, "density_g_per_cm3": 8.75, "volume_Å3_per_atom": 28.86, "magnetic_order": "none", "formation_energy_with_spin_orbit_eV_per_atom": -0.728, "band_gap_with_spin_orbit_eV": 0.0, "states_at_fermi_level_with_spin_orbit_per_eV_per_atom": 0.32, "dimensions_of_bonding": 3, "is_polar": false, "nearest_neighbours_Å": {"Pd–Bi": 2.67, "Ba–Pd": 3.55, "Ba–Bi": 3.56}, "neighbours": {"Ba1": "4 Pd at 3.55 Å and 8 Bi at 3.71 Å", "Ba2": "6 Bi (4 at 3.56 and 2 at 3.62 Å) and 8 Pd (2 at 3.56, 2 at 3.60 and 4 at 3.75 Å)", "Pd1": "4 Bi at 2.83 Å, 4 Pd at 3.38 Å and 4 Ba at 3.60 Å", "Pd2": "4 Bi at 2.88 Å, 4 Pd at 3.38 Å and 4 Ba at 3.56 Å", "Pd3": "3 Bi (2 at 2.67 and 1 at 2.73 Å) and 6 Ba (2 at 3.55 and 4 at 3.75 Å)", "Bi1": "5 Pd (1 at 2.73, 2 at 2.83 and 2 at 2.88 Å), 1 Bi at 3.12 Å and 4 Ba at 3.56 Å", "Bi2": "2 Pd at 2.67 Å (131° apart), 1 Bi at 3.07 Å and 6 Ba (2 at 3.62 and 4 at 3.71 Å)"}, "lowest_mixture_of_other_formulas": [{"formula": "BaPdBi", "space_group": "P-6m2", "share_of_atoms": 0.545, "formation_energy_eV_per_atom": -0.845, "structure_is_by_analogy": true}, {"formula": "BaPd2Bi2", "space_group": "P2_1/m", "share_of_atoms": 0.455, "formation_energy_eV_per_atom": -0.706, "structure_is_from": "the Materials Project"}], "energy_above_that_mixture_meV_per_atom": 32}, "notes_on_the_results": {"notes": ["Another structure of this formula, one from Alexandria in space group Immm, lies 19 meV per atom below the crystal. That structure has a formation energy of −0.769 eV per atom and 29.0 Å³ per atom, and is listed with 11 atoms in its primitive cell. On its own mesh of k-points, that structure's gap is zero in r²SCAN+rVV10.", "No lower state came from starting with parallel spins.", "Its electrons could fill whole bands, but these overlap the next by at least 1.54 eV."], "on_the_method": {"known_error": "On compounds with a large volume per atom in our tests, it missed measured formation enthalpies by 0.06 eV per atom and volumes by 1.7% on average. Its competing phases and elements may have used any of our builds. Put on one zero, their energies agreed within 0.13 meV per atom in nine of ten, but about one magnetic run in fifty ended in another state."}}, "run_times": {"relaxation_and_ground_state": ["The learned potential PET-MAD, first guess at the structure, which DFT may not use (11 atoms): 14 s on 4 vCPUs (AMD EPYC).", "r²SCAN+rVV10 single point, 2 runs (11 atoms): 11 s (32 k-points, spin-polarised) and 12 s (120 k-points, light settings) on 4 vCPUs.", "r²SCAN+rVV10 single point, 3 runs (11 atoms): from 7 s (120 k-points, spin-polarised, light settings) to 16 s (270 k-points) on 16 vCPUs, summing to 31 s.", "r²SCAN+rVV10 relaxation (11 atoms, 120 k-points, 5 steps): 13 s on 16 vCPUs (AMD EPYC).", "r²SCAN+rVV10 single point with band energies (11 atoms, 168 k-points, bands at 148 k-points): 19 s on 16 vCPUs (Intel Xeon).", "r²SCAN+rVV10 single point with density of states (11 atoms, 72 k-points, 576-point k-mesh for the density of states): 16 s on 16 vCPUs (Intel Xeon).", "r²SCAN+rVV10+SOC single point with density of states (11 atoms, 72 k-points, 576-point k-mesh for the density of states): 48 s on 16 vCPUs (Intel Xeon).", "Together these used 36 vCPU-minutes."]}}